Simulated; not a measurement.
{"material": "amorphous SiO₂/largely crystalline HfO₂ with an oxide layer of 50% Be and 50% Ge", "family": "dipole layers between amorphous silica and largely crystalline hafnia", "design": {"dopant": "Be", "codopant": "Ge", "share": 50}, "added_cations_1e14_per_cm2": {"Be": 3.63, "Ge": 3.63}, "method": "Learned potentials made this structure. NEP89 quenched the two films, and PET-MAD relaxed them, and then, with every mass set to 25 u, melted the middle of the stack at 5000 K, held it at 3200 K for 4.5 ps, cooled it to 1400 K in 9 ps and then to 100 K, and relaxed it. r²SCAN at 500 eV (PAW, Γ point, dipole correction) then relaxed it for up to 12 steps, towards 0.12 eV/Å. Atoms tagged 0 stayed where the potentials put them, and those tagged 2 moved as one body. The undoped stacks' and crystalline oxides' values were calculated beforehand in the DFT code, with the same PAW files. A threshold shift is the vacuum step of a blank, which is the same stack with a layer of HfO₂, less this stack's.", "check_against_measurements": "This method missed its check: for six elements, differences between mean shifts were 0.32 V off, where 0.25 was allowed and predicting no change gives 0.44. That supports a large change's direction, and not its size. The other quantities are unchecked. No measured shift was compared for Be. No measured shift was compared for Ge.", "limits": "There is no silicon channel, gate metal or fixed charge, and the layer was put at the interface by hand. The potentials have no explicit long-range electrostatics. PET-MAD's energies favour large dipoles more than r²SCAN's do, so it probably exaggerates differences between layers. The slab's free faces can set its gap. The melt's height is fixed by an assumed volume for each oxide, which the added thickness mostly repeats.", "note": "This is one small glass. Its step scatters from glass to glass by 0.6 to 1.2 V, depending on the layer, so only the mean of many is a prediction. A state's shares are as the DFT code divides it among the atoms, and another division would give other shares.", "zero_of_the_shifts": "The blank only adds HfO₂ to HfO₂, which should shift nothing, yet its vacuum step lies 0.26 ± 0.05 V from that of the stack with no layer, for an unknown cause. So the zero of these shifts is unsure by about that much, and those from the blank were mostly more negative than the measured ones.", "threshold_shift_of_all_cells_V": {"mean": 0.158, "standard_error": 0.072, "cells": 126, "mean_from_the_stack_with_no_layer": 0.423}, "r2SCAN": {"vacuum_step_hafnia_less_silica_eV": -2.316, "slab_gap_eV": 3.482, "highest_filled_state_shares": {"Si": 0.02, "O": 0.94, "Hf": 0.01, "Be": 0.02, "Ge": 0.0}, "lowest_empty_state_shares": {"Si": 0.0, "O": 0.42, "Hf": 0.58, "Be": 0.0, "Ge": 0.0}, "threshold_shift_V": 0.341, "largest_force_left_eV_per_angstrom": 0.103, "dopants": {"Be": {"effective_coordination_number": 3.48, "oxygen_bond_angstrom": 1.626, "share_of_its_oxygens_on_Si": 0.43, "share_of_its_oxygens_on_Hf": 0.71}, "Ge": {"effective_coordination_number": 4.43, "oxygen_bond_angstrom": 1.79, "share_of_its_oxygens_on_Si": 0.21, "share_of_its_oxygens_on_Hf": 0.5}}, "Si_O_Si_bridges": 41, "oxygens_on_one_Si": 14, "O_O_bonds": 0}, "structure_from_the_learned_potentials": {"cell_angstrom": [10.5, 10.5, 29.0], "elements": "Si Si O O O Si O Si Si O O Si O O Si O O O O O O Si O O Si Si Si Si O O O Si O O O O Si O Si O O O O O Si O O O Si O O Si O Si O O Si O O O Si O Si O O O O O Si O Si O O O O Hf O Hf O Hf O O Hf O Hf Hf O O Hf O O O Hf O Hf O Hf O O O Hf O Hf O Hf Hf O Hf O O O O O O O O O O O O Hf O O O O Hf Hf O O Hf O O O Hf Hf Hf O Hf O O Hf O O O Be O O O O O O Ge O O Ge Ge Be O Be Ge O Be O O", "tags": "01101100010001111011011010111101100111011111110010010011101000001100010021211111222212222112121221111122111221211121212122121212122221222111221111111111111111111111", "positions_angstrom": [[5.265, 9.789, 6.531], [7.508, 5.754, 9.576], [1.034, 6.399, 14.195], [4.364, 3.748, 6.936], [8.449, 5.028, 10.67], [2.305, 7.136, 17.528], [2.082, 4.79, 7.586], [4.171, 7.804, 8.544], [0.012, 1.104, 7.258], [5.554, 8.05, 12.32], [4.382, 6.175, 8.264], [0.307, 8.926, 6.266], [2.952, 1.602, 7.741], [9.486, 0.549, 11.599], [9.661, 7.458, 11.53], [8.264, 2.471, 12.768], [9.728, 4.604, 13.536], [5.263, 8.869, 7.909], [10.159, 3.146, 11.192], [0.011, 8.624, 12.252], [6.665, 4.502, 9.057], [4.079, 8.304, 11.717], [1.821, 2.936, 9.462], [0.81, 10.486, 6.37], [10.482, 10.218, 12.598], [8.231, 9.89, 6.503], [2.408, 7.132, 13.928], [6.682, 6.906, 12.208], [3.728, 6.362, 14.53], [1.446, 0.35, 12.392], [0.596, 0.721, 8.756], [8.83, 3.373, 13.982], [2.824, 2.76, 16.317], [3.448, 6.298, 5.895], [4.139, 8.991, 5.605], [8.27, 7.257, 12.412], [2.9, 0.538, 11.768], [7.822, 2.212, 10.145], [2.056, 1.378, 9.074], [3.875, 9.838, 12.149], [9.27, 8.13, 10.1], [8.044, 3.432, 17.292], [6.541, 6.586, 10.593], [2.133, 2.017, 19.501], [10.013, 4.675, 10.643], [3.512, 1.922, 12.262], [1.498, 8.148, 5.475], [10.365, 4.466, 9.063], [8.93, 2.071, 11.367], [6.758, 9.815, 5.845], [2.825, 8.132, 7.686], [6.428, 3.071, 9.857], [8.307, 6.558, 8.356], [2.994, 7.885, 6.078], [4.008, 8.067, 10.115], [2.817, 0.5, 10.15], [4.923, 5.298, 14.324], [8.932, 0.849, 6.895], [0.076, 6.102, 11.269], [9.318, 9.075, 5.577], [3.603, 5.219, 7.156], [0.397, 2.699, 7.148], [4.455, 2.186, 7.543], [5.073, 0.924, 6.706], [5.79, 3.291, 11.335], [2.288, 8.561, 14.774], [5.297, 2.321, 8.942], [10.45, 8.149, 7.685], [1.056, 3.74, 8.256], [2.881, 7.436, 12.391], [9.045, 8.014, 8.514], [8.076, 9.159, 7.936], [2.1, 5.77, 23.465], [5.932, 1.389, 13.629], [9.096, 5.77, 23.462], [7.466, 5.094, 16.208], [7.47, 3.846, 14.721], [3.755, 9.067, 19.135], [9.126, 4.511, 19.906], [7.406, 0.191, 19.382], [9.089, 2.96, 23.521], [2.094, 0.519, 23.471], [0.347, 1.811, 23.099], [0.35, 0.558, 21.515], [0.387, 0.67, 19.273], [9.102, 9.649, 22.002], [9.1, 0.521, 23.473], [0.346, 3.284, 21.713], [3.848, 7.06, 23.097], [7.494, 0.684, 16.371], [5.486, 4.241, 20.005], [5.597, 8.21, 23.524], [7.43, 3.527, 19.212], [5.593, 0.519, 23.458], [0.506, 9.448, 15.791], [7.355, 0.552, 21.515], [2.098, 4.397, 21.994], [8.705, 1.73, 19.08], [0.343, 2.278, 17.893], [6.918, 7.186, 16.606], [3.949, 5.505, 19.286], [5.033, 7.245, 19.175], [9.093, 4.395, 21.995], [7.334, 5.806, 21.515], [7.04, 7.212, 18.643], [4.158, 2.085, 19.666], [1.995, 9.831, 19.812], [5.59, 4.4, 21.998], [2.1, 2.962, 23.522], [0.496, 4.988, 17.816], [2.098, 8.212, 23.523], [3.97, 0.538, 18.263], [2.308, 7.229, 19.189], [6.658, 9.451, 14.817], [7.352, 8.53, 21.712], [5.554, 9.729, 19.931], [5.593, 5.768, 23.476], [9.192, 9.876, 19.93], [3.836, 0.55, 21.51], [6.173, 1.86, 19.339], [5.598, 9.641, 21.994], [5.59, 2.96, 23.522], [10.206, 10.472, 17.403], [3.849, 8.526, 21.704], [7.19, 9.187, 17.964], [3.842, 1.81, 23.091], [9.168, 1.792, 16.806], [3.845, 3.274, 21.696], [4.036, 3.556, 18.24], [7.347, 7.059, 23.099], [0.35, 8.53, 21.702], [0.352, 5.807, 21.51], [7.34, 3.28, 21.703], [0.027, 5.896, 19.405], [0.35, 7.064, 23.093], [2.099, 9.648, 21.996], [3.852, 5.803, 21.513], [1.848, 3.546, 17.988], [9.3, 5.878, 15.828], [3.363, 8.39, 17.2], [7.343, 1.813, 23.093], [9.103, 8.21, 23.525], [4.393, 3.963, 13.608], [9.139, 7.006, 18.485], [10.247, 5.638, 14.506], [4.418, 10.349, 15.573], [6.872, 5.294, 18.255], [9.204, 8.428, 16.04], [10.219, 10.268, 14.202], [5.312, 4.792, 15.861], [0.857, 7.559, 16.922], [3.561, 1.128, 16.549], [3.017, 5.682, 17.385], [9.651, 2.457, 15.07], [6.05, 0.663, 15.223], [5.031, 2.602, 12.745], [9.744, 7.064, 16.796], [2.139, 4.653, 19.86], [3.237, 9.288, 15.789], [7.528, 8.889, 16.189], [2.146, 0.033, 16.31], [4.488, 3.486, 16.502], [6.199, 5.91, 13.454], [5.164, 2.046, 16.242]]}, "structure_after_r2SCAN": {"cell_angstrom": [10.5, 10.5, 29.0], "elements": "Si Si O O O Si O Si Si O O Si O O Si O O O O O O Si O O Si Si Si Si O O O Si O O O O Si O Si O O O O O Si O O O Si O O Si O Si O O Si O O O Si O Si O O O O O Si O Si O O O O Hf O Hf O Hf O O Hf O Hf Hf O O Hf O O O Hf O Hf O Hf O O O Hf O Hf O Hf Hf O Hf O O O O O O O O O O O O Hf O O O O Hf Hf O O Hf O O O Hf Hf Hf O Hf O O Hf O O O Be O O O O O O Ge O O Ge Ge Be O Be Ge O Be O O", "tags": "01101100010001111011011010111101100111011111110010010011101000001100010021211111222212222112121221111122111221211121212122121212122221222111221111111111111111111111", "positions_angstrom": [[5.265, 9.789, 6.531], [7.507, 5.758, 9.57], [1.094, 6.678, 14.197], [4.364, 3.748, 6.936], [8.47, 5.077, 10.673], [2.406, 7.539, 17.45], [2.082, 4.79, 7.586], [4.171, 7.804, 8.544], [0.012, 1.104, 7.258], [5.63, 8.185, 12.272], [4.382, 6.175, 8.264], [0.307, 8.926, 6.266], [2.952, 1.602, 7.741], [9.494, 0.66, 11.583], [9.704, 7.544, 11.504], [8.319, 2.657, 12.77], [9.796, 4.843, 13.538], [5.263, 8.869, 7.909], [10.197, 3.232, 11.213], [0.042, 8.73, 12.209], [6.665, 4.502, 9.057], [4.148, 8.456, 11.686], [1.816, 2.935, 9.46], [0.81, 10.486, 6.37], [10.511, 10.323, 12.542], [8.231, 9.89, 6.503], [2.463, 7.41, 13.919], [6.736, 7.019, 12.172], [3.779, 6.638, 14.527], [1.485, 0.433, 12.361], [0.596, 0.721, 8.756], [8.932, 3.577, 13.946], [2.93, 3.207, 16.32], [3.448, 6.298, 5.895], [4.139, 8.991, 5.605], [8.318, 7.348, 12.391], [2.95, 0.657, 11.781], [7.809, 2.272, 10.181], [2.056, 1.378, 9.074], [3.981, 9.992, 12.13], [9.269, 8.187, 10.087], [8.244, 3.916, 17.273], [6.56, 6.615, 10.588], [2.177, 2.494, 19.502], [10.04, 4.747, 10.63], [3.495, 2.048, 12.349], [1.498, 8.148, 5.475], [10.365, 4.466, 9.063], [8.946, 2.181, 11.374], [6.758, 9.815, 5.845], [2.825, 8.132, 7.686], [6.407, 3.093, 9.856], [8.307, 6.558, 8.356], [2.994, 7.885, 6.078], [4.039, 8.128, 10.107], [2.871, 0.584, 10.169], [4.93, 5.538, 14.298], [8.932, 0.849, 6.895], [0.108, 6.184, 11.222], [9.318, 9.075, 5.577], [3.603, 5.219, 7.156], [0.397, 2.699, 7.148], [4.455, 2.186, 7.543], [5.073, 0.924, 6.706], [5.743, 3.409, 11.301], [2.36, 8.862, 14.724], [5.297, 2.321, 8.942], [10.45, 8.149, 7.685], [1.056, 3.74, 8.256], [2.924, 7.641, 12.374], [9.045, 8.014, 8.514], [8.076, 9.159, 7.936], [2.174, 6.343, 23.413], [5.994, 1.743, 13.673], [9.17, 6.343, 23.41], [7.537, 5.447, 16.08], [7.605, 4.013, 14.767], [3.809, 9.456, 19.066], [9.197, 5.043, 19.868], [7.458, 0.705, 19.254], [9.163, 3.534, 23.469], [2.169, 1.093, 23.419], [0.421, 2.385, 23.047], [0.425, 1.131, 21.464], [0.422, 1.162, 19.222], [9.176, 10.222, 21.95], [9.175, 1.094, 23.421], [0.42, 3.858, 21.661], [3.922, 7.633, 23.045], [7.5, 1.18, 16.591], [5.698, 4.961, 19.966], [5.671, 8.783, 23.472], [7.527, 4.029, 19.163], [5.667, 1.093, 23.406], [0.569, 9.8, 15.756], [7.43, 1.126, 21.463], [2.173, 4.971, 21.942], [8.804, 2.223, 19.08], [0.438, 2.723, 17.836], [6.953, 7.568, 16.545], [4.051, 5.944, 19.274], [5.125, 7.728, 19.143], [9.167, 4.968, 21.944], [7.408, 6.379, 21.463], [7.131, 7.566, 18.609], [4.187, 2.252, 19.584], [2.102, 10.314, 19.782], [5.665, 4.973, 21.946], [2.174, 3.535, 23.47], [0.578, 5.41, 17.77], [2.172, 8.785, 23.471], [3.945, 0.906, 18.117], [2.395, 7.698, 19.11], [6.884, 9.962, 14.841], [7.426, 9.104, 21.66], [5.53, 10.372, 19.863], [5.667, 6.341, 23.424], [9.233, 10.39, 19.879], [3.91, 1.124, 21.458], [6.234, 2.412, 19.307], [5.673, 10.214, 21.942], [5.664, 3.533, 23.47], [10.309, 10.906, 17.361], [3.923, 9.1, 21.652], [7.25, 9.542, 17.976], [3.917, 2.384, 23.039], [9.256, 2.23, 16.766], [3.919, 3.847, 21.645], [4.114, 3.949, 18.354], [7.421, 7.632, 23.047], [0.425, 9.104, 21.65], [0.426, 6.38, 21.458], [7.414, 3.853, 21.651], [0.153, 6.37, 19.336], [0.425, 7.637, 23.041], [2.174, 10.221, 21.944], [3.926, 6.376, 21.461], [1.951, 3.989, 17.985], [9.364, 6.254, 15.757], [3.429, 8.808, 17.115], [7.417, 2.387, 23.041], [9.177, 8.783, 23.473], [4.364, 4.234, 13.552], [9.223, 7.419, 18.414], [10.307, 5.921, 14.473], [4.517, 10.718, 15.518], [6.936, 5.699, 18.083], [9.28, 8.8, 16.076], [10.226, 10.433, 14.134], [5.369, 5.072, 15.82], [0.939, 7.927, 16.876], [3.59, 1.525, 16.406], [3.132, 6.09, 17.359], [9.806, 2.644, 14.98], [6.152, 1.082, 15.288], [4.994, 2.824, 12.748], [9.819, 7.423, 16.749], [2.178, 5.177, 19.825], [3.307, 9.675, 15.678], [7.602, 9.217, 16.206], [2.201, 0.449, 16.1], [4.556, 3.852, 16.526], [6.267, 6.09, 13.484], [5.211, 2.421, 16.25]]}, "run_times": ["melt and quench of 2 cells with the learned potential PET-MAD, 64 runs (164 atoms): 3,076 to 6,267 s each on 4 vCPUs (AMD EPYC).", "r²SCAN relaxation, 128 runs (164 atoms): 103 to 547 s each on 16 vCPUs (AMD EPYC, Intel Xeon).", "HSE06 single point, 4 runs (164 atoms): 415 to 1,285 s each on 16 vCPUs (AMD EPYC, Intel Xeon)."]}